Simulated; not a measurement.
{"material": "amorphous SiO₂/largely crystalline HfO₂ with an oxide layer of 75% B and 25% Ce", "family": "dipole layers between amorphous silica and largely crystalline hafnia", "design": {"dopant": "B", "codopant": "Ce", "share": 25}, "added_cations_1e14_per_cm2": {"B": 5.44, "Ce": 1.81}, "method": "Learned potentials made this structure. NEP89 quenched the two films, and PET-MAD relaxed them, and then, with every mass set to 25 u, melted the middle of the stack at 5000 K, held it at 3200 K for 4.5 ps, cooled it to 1400 K in 9 ps and then to 100 K, and relaxed it. r²SCAN at 500 eV (PAW, Γ point, dipole correction) then relaxed it for up to 12 steps, towards 0.12 eV/Å. Atoms tagged 0 stayed where the potentials put them, and those tagged 2 moved as one body. The undoped stacks' and crystalline oxides' values were calculated beforehand in the DFT code, with the same PAW files. A threshold shift is the vacuum step of a blank, which is the same stack with a layer of HfO₂, less this stack's.", "check_against_measurements": "This method missed its check: for six elements, differences between mean shifts were 0.32 V off, where 0.25 was allowed and predicting no change gives 0.44. That supports a large change's direction, and not its size. The other quantities are unchecked. No measured shift was compared for B. No measured shift was compared for Ce.", "limits": "There is no silicon channel, gate metal or fixed charge, and the layer was put at the interface by hand. The potentials have no explicit long-range electrostatics. PET-MAD's energies favour large dipoles more than r²SCAN's do, so it probably exaggerates differences between layers. The slab's free faces can set its gap. The melt's height is fixed by an assumed volume for each oxide, which the added thickness mostly repeats.", "note": "This is one small glass. Its step scatters from glass to glass by 0.6 to 1.2 V, depending on the layer, so only the mean of many is a prediction. A state's shares are as the DFT code divides it among the atoms, and another division would give other shares.", "zero_of_the_shifts": "The blank only adds HfO₂ to HfO₂, which should shift nothing, yet its vacuum step lies 0.26 ± 0.05 V from that of the stack with no layer, for an unknown cause. So the zero of these shifts is unsure by about that much, and those from the blank were mostly more negative than the measured ones.", "threshold_shift_of_all_cells_V": {"mean": -0.508, "standard_error": 0.073, "cells": 122, "mean_from_the_stack_with_no_layer": -0.241}, "r2SCAN": {"vacuum_step_hafnia_less_silica_eV": -1.704, "slab_gap_eV": 1.569, "highest_filled_state_shares": {"O": 0.94, "Si": 0.04, "Hf": 0.0, "B": 0.01, "Ce": 0.01}, "lowest_empty_state_shares": {"O": 0.03, "Si": 0.0, "Hf": 0.0, "B": 0.0, "Ce": 0.97}, "threshold_shift_V": 0.115, "largest_force_left_eV_per_angstrom": 0.03, "dopants": {"B": {"effective_coordination_number": 2.99, "oxygen_bond_angstrom": 1.367, "share_of_its_oxygens_on_Si": 0.5, "share_of_its_oxygens_on_Hf": 0.33}, "Ce": {"effective_coordination_number": 3.42, "oxygen_bond_angstrom": 2.118, "share_of_its_oxygens_on_Si": 0.5, "share_of_its_oxygens_on_Hf": 0.12}}, "Si_O_Si_bridges": 42, "oxygens_on_one_Si": 12, "O_O_bonds": 0}, "structure_from_the_learned_potentials": {"cell_angstrom": [10.5, 10.5, 29.0], "elements": "O Si O O Si O O O O O O O Si Si O O Si Si O O Si O O O O O O Si Si O Si Si O Si Si Si O Si O O O Si Si O O O O O Si Si O O Si Si O O O O O O Si O O O O Si O O O O Si O O O O Hf O O Hf O O O O O O O Hf O O O O O O Hf O O O O Hf O O O Hf Hf O O Hf Hf O O O O O O O O Hf O Hf O Hf Hf O Hf O Hf O Hf O Hf Hf O Hf O O Hf O Hf Hf O O Hf O Hf B O O O O O O B O O B O B O O Ce Ce B O B O", "tags": "111010100010011100000100100111111011000101011111000100100001010010110010122222112211112221212122112212111122211111121222122221212111212122211211111111111111111111111", "positions_angstrom": [[2.032, 5.65, 9.647], [10.185, 4.583, 13.562], [10.324, 1.917, 10.924], [10.174, 3.996, 5.33], [5.617, 4.292, 14.503], [6.128, 1.006, 5.808], [5.7, 1.034, 10.39], [4.032, 7.667, 8.431], [0.287, 7.834, 7.646], [8.171, 8.088, 7.995], [6.51, 5.562, 14.967], [9.475, 1.37, 5.721], [5.433, 10.312, 6.702], [3.04, 4.396, 9.616], [9.893, 8.811, 9.975], [8.96, 10.471, 11.725], [9.619, 8.668, 8.395], [2.504, 10.096, 6.964], [2.319, 4.42, 5.708], [2.261, 8.677, 6.161], [0.765, 8.012, 6.101], [6.804, 7.095, 9.964], [1.303, 0.606, 6.591], [10.314, 9.224, 5.49], [6.459, 9.159, 11.623], [5.412, 8.695, 6.384], [7.575, 3.194, 5.632], [1.631, 6.562, 10.896], [5.279, 10.253, 11.33], [4.261, 4.729, 10.665], [6.839, 7.551, 11.515], [8.791, 1.427, 11.058], [10.189, 4.182, 9.909], [4.936, 7.294, 7.127], [4.306, 5.637, 12.056], [0.622, 3.307, 10.886], [6.409, 2.52, 7.934], [6.594, 1.3, 8.995], [6.242, 6.45, 7.574], [2.126, 3.174, 10.238], [8.523, 5.543, 8.554], [10.195, 9.462, 11.449], [10.264, 0.127, 6.375], [8.092, 1.37, 9.586], [0.644, 3.969, 12.37], [0.088, 6.481, 11.241], [5.534, 6.704, 12.074], [9.113, 9.476, 17.93], [9.132, 2.937, 6.038], [0.816, 5.0, 5.962], [6.099, 10.469, 8.185], [2.072, 8.049, 10.364], [6.217, 2.586, 6.309], [9.75, 4.507, 8.427], [8.299, 7.215, 12.056], [9.269, 3.171, 7.642], [0.504, 5.069, 7.56], [4.152, 6.164, 6.25], [0.719, 6.55, 5.398], [4.163, 9.327, 10.539], [3.755, 4.588, 6.481], [2.792, 6.355, 12.074], [2.544, 9.824, 8.556], [3.454, 4.271, 8.045], [1.146, 10.229, 11.618], [7.463, 6.754, 8.567], [4.379, 0.12, 12.644], [7.84, 2.327, 11.998], [3.888, 0.28, 6.561], [4.923, 3.544, 5.982], [3.231, 8.668, 9.413], [9.679, 10.195, 7.838], [4.048, 0.762, 20.038], [2.843, 2.436, 21.65], [0.117, 2.428, 21.845], [4.247, 7.678, 22.14], [2.875, 0.68, 23.601], [8.127, 0.68, 23.602], [0.058, 4.38, 18.311], [6.405, 9.484, 18.043], [0.111, 5.925, 21.849], [8.121, 4.179, 23.616], [9.277, 4.243, 19.972], [9.289, 5.952, 17.884], [1.542, 4.079, 19.643], [9.565, 2.429, 18.15], [9.494, 4.175, 22.141], [2.871, 4.177, 23.611], [0.436, 0.673, 23.66], [4.086, 4.101, 19.974], [2.834, 5.922, 21.653], [4.36, 5.826, 18.17], [8.084, 5.923, 21.655], [7.869, 5.901, 19.419], [8.094, 2.439, 21.655], [0.118, 9.423, 21.841], [9.259, 0.604, 20.022], [3.661, 7.724, 19.895], [1.585, 2.428, 23.233], [8.124, 7.676, 23.606], [1.263, 6.264, 18.399], [5.682, 7.683, 23.67], [5.088, 7.88, 17.977], [10.411, 0.539, 18.295], [4.919, 3.667, 15.84], [1.527, 0.951, 19.432], [4.247, 4.179, 22.14], [6.836, 2.431, 23.237], [5.363, 9.427, 21.848], [6.75, 4.182, 19.609], [2.08, 2.806, 14.828], [0.952, 9.051, 18.955], [9.175, 7.65, 19.91], [6.266, 7.382, 16.447], [3.939, 2.349, 17.929], [0.432, 7.676, 23.665], [5.387, 4.005, 17.998], [5.687, 0.679, 23.663], [9.499, 7.674, 22.137], [5.68, 4.179, 23.669], [7.81, 9.34, 19.511], [4.253, 0.681, 22.136], [2.872, 7.676, 23.608], [6.831, 5.928, 23.24], [5.368, 2.432, 21.848], [7.94, 2.418, 19.506], [5.36, 5.931, 21.854], [2.691, 9.625, 19.596], [2.841, 9.426, 21.652], [2.877, 5.811, 19.506], [10.385, 7.756, 17.898], [6.609, 2.319, 17.929], [1.584, 9.423, 23.233], [2.11, 9.932, 14.783], [8.093, 9.426, 21.653], [2.784, 2.492, 19.575], [0.43, 4.175, 23.667], [9.504, 0.675, 22.135], [6.834, 9.428, 23.235], [6.794, 0.688, 19.83], [1.08, 0.366, 16.638], [1.58, 5.923, 23.237], [6.591, 7.466, 19.456], [5.389, 0.687, 18.307], [1.246, 9.725, 15.868], [0.665, 8.532, 16.212], [8.814, 3.72, 13.643], [5.093, 0.622, 16.183], [0.348, 4.395, 15.041], [6.852, 5.29, 17.334], [1.338, 3.529, 16.983], [3.647, 7.733, 15.296], [3.791, 7.815, 14.048], [4.485, 4.729, 13.392], [1.258, 3.567, 15.62], [3.508, 7.62, 16.533], [7.737, 3.082, 13.132], [6.516, 3.166, 13.742], [10.356, 8.354, 12.625], [2.597, 9.252, 12.725], [3.545, 1.547, 15.543], [6.582, 6.1, 16.227], [3.901, 9.637, 18.064], [9.742, 7.025, 12.37], [9.896, 6.14, 13.47]]}, "structure_after_r2SCAN": {"cell_angstrom": [10.5, 10.5, 29.0], "elements": "O Si O O Si O O O O O O O Si Si O O Si Si O O Si O O O O O O Si Si O Si Si O Si Si Si O Si O O O Si Si O O O O O Si Si O O Si Si O O O O O O Si O O O O Si O O O O Si O O O O Hf O O Hf O O O O O O O Hf O O O O O O Hf O O O O Hf O O O Hf Hf O O Hf Hf O O O O O O O O Hf O Hf O Hf Hf O Hf O Hf O Hf O Hf Hf O Hf O O Hf O Hf Hf O O Hf O Hf B O O O O O O B O O B O B O O Ce Ce B O B O", "tags": "111010100010011100000100100111111011000101011111000100100001010010110010122222112211112221212122112212111122211111121222122221212111212122211211111111111111111111111", "positions_angstrom": [[2.043, 5.655, 9.65], [10.241, 4.551, 13.55], [10.39, 1.877, 10.804], [10.174, 3.996, 5.33], [5.721, 4.33, 14.376], [6.128, 1.006, 5.808], [5.725, 1.054, 10.392], [4.032, 7.667, 8.431], [0.287, 7.834, 7.646], [8.171, 8.088, 7.995], [6.664, 5.58, 14.775], [9.475, 1.37, 5.721], [5.433, 10.312, 6.702], [3.053, 4.402, 9.607], [9.892, 8.795, 9.98], [8.985, 10.494, 11.714], [9.619, 8.668, 8.395], [2.504, 10.096, 6.964], [2.319, 4.42, 5.708], [2.261, 8.677, 6.161], [0.765, 8.012, 6.101], [6.84, 7.106, 9.969], [1.303, 0.606, 6.591], [10.314, 9.224, 5.49], [6.5, 9.152, 11.612], [5.412, 8.695, 6.384], [7.575, 3.194, 5.632], [1.651, 6.568, 10.895], [5.339, 10.254, 11.306], [4.279, 4.742, 10.645], [6.879, 7.541, 11.519], [8.852, 1.424, 10.982], [10.198, 4.192, 9.911], [4.936, 7.294, 7.127], [4.328, 5.653, 12.026], [0.647, 3.288, 10.844], [6.409, 2.52, 7.934], [6.594, 1.3, 8.995], [6.242, 6.45, 7.574], [2.154, 3.17, 10.21], [8.523, 5.543, 8.554], [10.199, 9.459, 11.444], [10.264, 0.127, 6.375], [8.11, 1.328, 9.54], [0.658, 3.929, 12.336], [0.117, 6.49, 11.251], [5.568, 6.689, 12.032], [9.42, 9.493, 17.744], [9.132, 2.937, 6.038], [0.816, 5.0, 5.962], [6.099, 10.469, 8.185], [2.109, 8.056, 10.368], [6.217, 2.586, 6.309], [9.75, 4.507, 8.427], [8.317, 7.17, 12.094], [9.269, 3.171, 7.642], [0.504, 5.069, 7.56], [4.152, 6.164, 6.25], [0.719, 6.55, 5.398], [4.206, 9.336, 10.514], [3.755, 4.588, 6.481], [2.815, 6.36, 12.066], [2.544, 9.824, 8.556], [3.454, 4.271, 8.045], [1.149, 10.222, 11.592], [7.463, 6.754, 8.567], [4.434, 0.14, 12.598], [7.966, 2.407, 11.89], [3.888, 0.28, 6.561], [4.923, 3.544, 5.982], [3.25, 8.677, 9.402], [9.679, 10.195, 7.838], [4.378, 0.764, 19.832], [3.174, 2.447, 21.44], [0.448, 2.439, 21.634], [4.578, 7.688, 21.93], [3.206, 0.69, 23.391], [8.458, 0.691, 23.391], [0.386, 4.377, 18.064], [6.711, 9.494, 17.845], [0.442, 5.935, 21.639], [8.452, 4.19, 23.405], [9.622, 4.258, 19.747], [9.6, 5.944, 17.669], [1.861, 4.09, 19.407], [9.882, 2.426, 17.942], [9.825, 4.186, 21.93], [3.202, 4.187, 23.4], [0.767, 0.684, 23.449], [4.403, 4.108, 19.768], [3.165, 5.933, 21.443], [4.682, 5.846, 17.987], [8.415, 5.933, 21.444], [8.194, 5.899, 19.206], [8.425, 2.449, 21.444], [0.448, 9.434, 21.631], [9.586, 0.621, 19.832], [3.985, 7.738, 19.684], [1.916, 2.438, 23.022], [8.455, 7.686, 23.395], [1.583, 6.266, 18.175], [6.013, 7.693, 23.46], [5.402, 7.899, 17.779], [10.719, 0.54, 18.126], [5.102, 3.711, 15.743], [1.849, 0.953, 19.243], [4.578, 4.19, 21.929], [7.167, 2.441, 23.027], [5.694, 9.438, 21.638], [7.081, 4.195, 19.42], [2.255, 2.783, 14.556], [1.267, 9.05, 18.775], [9.511, 7.653, 19.696], [6.578, 7.407, 16.261], [4.25, 2.344, 17.763], [0.763, 7.687, 23.455], [5.684, 4.012, 17.813], [6.018, 0.69, 23.452], [9.83, 7.684, 21.927], [6.011, 4.19, 23.458], [8.117, 9.347, 19.305], [4.584, 0.691, 21.926], [3.203, 7.686, 23.397], [7.162, 5.939, 23.03], [5.699, 2.442, 21.637], [8.259, 2.435, 19.29], [5.691, 5.941, 21.644], [3.015, 9.639, 19.387], [3.172, 9.437, 21.442], [3.192, 5.824, 19.294], [10.688, 7.753, 17.729], [6.921, 2.346, 17.724], [1.914, 9.434, 23.022], [2.364, 9.96, 14.643], [8.424, 9.437, 21.442], [3.09, 2.498, 19.386], [0.76, 4.185, 23.456], [9.835, 0.686, 21.924], [7.165, 9.438, 23.024], [7.127, 0.704, 19.604], [1.451, 0.396, 16.512], [1.911, 5.934, 23.026], [6.928, 7.478, 19.253], [5.705, 0.704, 18.075], [1.543, 9.753, 15.737], [0.949, 8.572, 16.055], [8.855, 3.72, 13.657], [5.339, 0.692, 15.979], [0.463, 4.302, 15.003], [7.142, 5.293, 17.119], [1.711, 3.441, 16.785], [3.934, 7.754, 15.115], [4.032, 7.892, 13.874], [4.51, 4.764, 13.368], [1.49, 3.498, 15.428], [3.814, 7.609, 16.351], [7.814, 3.115, 13.041], [6.553, 3.199, 13.56], [10.348, 8.359, 12.626], [2.685, 9.28, 12.611], [3.706, 1.562, 15.455], [6.839, 6.112, 16.028], [4.203, 9.653, 17.843], [9.77, 7.012, 12.385], [9.976, 6.12, 13.488]]}, "run_times": ["melt and quench of 2 cells with the learned potential PET-MAD, 64 runs (165 atoms): 2,127 to 4,550 s each on 4 vCPUs (AMD EPYC, Intel Xeon).", "r²SCAN relaxation, 126 runs (165 atoms): 375 to 9,217 s each on 16 vCPUs (AMD EPYC, Intel Xeon).", "HSE06 single point, 3 runs (165 atoms): 893 to 955 s each on 16 vCPUs (Intel Xeon).", "r²SCAN relaxation, with no result as it passed its time limit: 21,604 s on 16 vCPUs (Intel Xeon)."]}